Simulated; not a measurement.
{"molecule": "Ga(OH)3", "what": "The cross section and rate for the ionisation of trihydroxogallium by electrons, with its polarisability, in the gas", "formula": "H3GaO3", "ligands": {"OH": "hydroxo"}, "about": "Each species is calculated as one molecule in vacuum, in its lowest form found. Molecules are chosen to fill series, and some have never been made.", "series": ["The ions of M(OH)3, in the gas", "The ions of Ga(OH)2X, in the gas", "The ions of GaX3, in the gas", "The ions of GaH₃₋ₙ(OH)ₙ, in the gas", "The ions of GaMe₃₋ₙ(OH)ₙ, in the gas", "The ions of GaF₃₋ₙ(OH)ₙ, in the gas", "The ions of GaCl₃₋ₙ(OH)ₙ, in the gas", "The ions of Ga(OH)ₙ, in the gas"], "method": {"structure": "The lowest form found of the neutral, a singlet, from starts that the learned potential OrbMol-v2 proposed. It was relaxed in ωB97X-D3(BJ), in PySCF.", "cross_section": "The binary-encounter-Bethe (BEB) model of Kim and Rudd (Phys. Rev. A 50, 3954), a formula with no fitted constant, on the binding and kinetic energies of Hartree–Fock orbitals from PySCF 2.15.1. Those are in def2-TZVP. The level with the largest share (100%) of the orbital that ωB97X-D3(BJ)'s ion lacks is moved to ωB97M-V's vertical ionisation energy, as is any that lies above that, and the others keep Hartree–Fock's energies, which are often too deep. The rates depend strongly on those levels, so they're rougher than the peak. It's the total over all the ions that a collision gives, but leaves out excitation followed by autoionisation. Orbitals of like energies are listed together. Atoms beyond Ne have that basis uncontracted, and SBKJC core potentials, after Huo and Kim (Chem. Phys. Lett. 319, 576). Ionisation from those cores is left out.", "on_G₀W₀'s_levels": "The same sum, on ωB97X-D3(BJ)'s orbitals in that basis, with their binding energies from PySCF's G₀W₀ (density-fitted, by analytic continuation), and with no level moved. Each estimates a band of the photoelectron spectrum, without spin–orbit coupling, though beyond about 20 eV a real band often breaks up into satellites. Levels that DFT puts deeper than 40 eV only keep DFT's energies, and are marked so. A level's make-up is Löwdin's, in the free atoms' orbitals.", "dipole_and_polarisability": "ωB97M-V without its VV10 term, in PySCF, with all electrons in x2c-TZVPPall and diffuse functions. The polarisability is the electronic part alone, from the dipole in small static fields."}, "checks_against_measurements": ["On 13 measured peak cross sections of main-group molecules (etchants, CO2 and halides of Si, Ga, Ge and Sn), BEB on Hartree–Fock's levels is off by a mean of 1.54 Å² (20.6%), and it misses the limits that were set beforehand (20% in values, 50% in their differences, and 85% of those with the right sign). Its mean signed error is -9.8%, and its largest is 3.71 Å². Its differences between related molecules are 38% off, and 10 of the 11 that are clearly not zero have the right sign. On those 13, BEB on G₀W₀'s levels is off by 22.7%, and misses the limits too. On 7 more (alcohols, oxides of nitrogen and C2H2), which are too few to judge, the two are off by 12.5% and 20.6%, or 16.1% and 19.5% with a rough value for SiMe4.", "The rates, and the cross sections away from the peak, aren't checked.", "On 240 measured photoelectron bands up to 20 eV, of 50 small closed-shell molecules with no metal (matched in order), G₀W₀ is off by a mean of 0.24 eV (1.6%) and at most 1.0 eV, which passes the limit of 3% that was set beforehand. On 58 measured first bands of closed shells, many with heavy atoms, G₀W₀ is off by a mean of 0.15 eV (1.3%) and at most 0.5 eV, which passes the limit of 3% that was set beforehand. Radicals' aren't checked.", "On 16 measured polarisabilities (of hydrides, halides, three metallocenes and OsO4), ωB97M-V is off by a mean of 0.31 Å³ (3.6%), which passes the limit of 6% that was set beforehand, as do its trends. It had no case like this one, so this counts as unchecked."], "vertical_ionisation_energy_eV": {"ωB97M-V": 11.75, "PBE0-D3(BJ)": 11.28, "r²SCAN-D4": 10.87, "B2GP-PLYP-D3(BJ)": 11.71, "CCSD(T)": 11.9}, "Hartree–Fock_orbitals_[binding_eV,kinetic_eV,electrons]": [[13.4, 62.6, 4, "moved to the ionisation energy"], [13.9, 66.2, 4], [14.2, 53.9, 2], [15.0, 58.6, 2], [17.9, 56.1, 4], [19.0, 49.2, 2], [32.2, 321.1, 6], [32.7, 351.2, 4], [35.9, 103.3, 4], [36.2, 90.2, 2], [123.7, 166.6, 6], [179.7, 88.5, 2], [559.3, 794.5, 6]], "BEB_cross_section_Å²": {"12 eV": 0.0278, "15 eV": 0.503, "20 eV": 1.92, "30 eV": 4.32, "50 eV": 6.74, "70 eV": 7.65, "100 eV": 7.93, "200 eV": 7.01, "500 eV": 4.59, "1000 eV": 2.94}, "its_peak": {"eV": 98, "Å²": 7.93}, "BEB_rate_coefficient_for_Maxwellian_electrons_m³_per_s": {"kT = 2 eV": {"value": 7.2e-17, "with_the_methods'_highest_and_lowest_ionisation_energies": [6.7e-17, 1.1e-16]}, "kT = 3 eV": {"value": 8e-16, "with_the_methods'_highest_and_lowest_ionisation_energies": [7.7e-16, 1e-15]}, "kT = 5 eV": {"value": 6.7e-15, "with_the_methods'_highest_and_lowest_ionisation_energies": [6.6e-15, 7.8e-15]}, "kT = 10 eV": {"value": 4.2e-14, "with_the_methods'_highest_and_lowest_ionisation_energies": [4.2e-14, 4.6e-14]}}, "on_G₀W₀'s_levels": {"G₀W₀_levels_[binding_eV,kinetic_eV,electrons,make-up]": [[11.9, 65.4, 4, "99% O 2p"], [12.6, 69.9, 4, "92% O 2p"], [12.8, 53.1, 2, "84% O 2p"], [13.6, 60.5, 2, "82% O 2p"], [16.7, 61.3, 4, "71% O 2p"], [17.8, 50.7, 2, "66% O 2p, 20% Ga 4s"], [27.1, 341.5, 10, "95% Ga 3d"], [31.0, 84.1, 6, "70% O 2s"], [105.7, 165.4, 6, "100% Ga 3p", "DFT's"], [156.6, 87.8, 2, "99% Ga 3s", "DFT's"], [522.9, 793.9, 6, "100% O 1s", "DFT's"]], "BEB_cross_section_Å²": {"12 eV": 0.00869, "15 eV": 0.749, "20 eV": 2.39, "30 eV": 4.95, "50 eV": 7.62, "70 eV": 8.57, "100 eV": 8.84, "200 eV": 7.79, "500 eV": 5.09, "1000 eV": 3.26}, "its_peak": {"eV": 96, "Å²": 8.85}, "BEB_rate_coefficient_for_Maxwellian_electrons_m³_per_s": {"kT = 2 eV": 9.4e-17, "kT = 3 eV": 1e-15, "kT = 5 eV": 8.2e-15, "kT = 10 eV": 4.9e-14}, "agreement": "Its first level, at 11.91 eV, is 1% above ωB97M-V's vertical ionisation energy. Its peak is 11% above that on Hartree–Fock's levels, and its rate at kT = 3 eV is 28% above theirs."}, "in_ωB97M-V": {"dipole_moment_D": 0.02, "mean_polarisability_Å³": 5.82}, "atoms_in_ωB97X-D3(BJ)_Å": "Ga 0.000 0.000 0.000; O 1.550 -0.611 -0.616; H 2.016 0.013 -1.179; O -0.554 1.627 -0.448; H -1.402 1.867 -0.064; O -0.997 -1.016 1.062; H -0.611 -1.875 1.251", "run_times": ["ωB97X-D3(BJ) relaxations of a neutral species, with its vibrations, and its single points in four functionals and with spin–orbit coupling, and its ions at that structure, its Hartree–Fock orbitals and its dipole in small fields, in PySCF (7 atoms): 378 s on 4 vCPUs (Intel Xeon).", "ωB97X-D3(BJ) single points of a neutral and its cation, with the neutral's Hartree–Fock orbitals and G0W0 levels, in PySCF (7 atoms): 48 s on 4 vCPUs (AMD EPYC)."]}